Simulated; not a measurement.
{"property": "XPS core-level shifts at a defect", "host": "hafnon, HfSiO₄", "formula": "HfSiO4", "space_group": "I4_1/amd", "defect": "B on a site of Si next to an interstitial H", "symbol": "B_Si–H_i(0)", "charge": 0, "series": ["Core-level shifts of B in hafnon, HfSiO₄", "Core-level shifts of the host's atoms around a guest on a site of Si next to an interstitial H in hafnon, HfSiO₄"], "method": "Every value is calculated by DFT, and not measured, in the plane-wave PAW program VASP 6.6.1. The cell has 180 sites, on a lattice from r²SCAN in our DFT code, with one mean-value k-point, a cutoff of 410 eV and the PAW files B_GW, H, Hf_sv_GW, O and Si_GW. The start is the lowest state of this charge in an earlier search of many sites, shapes and spins, in r²SCAN and HSE06. Its relaxation is in the meta-GGA r²SCAN, as a closed shell. That state's bonds, charges and core levels are used to choose at most three atoms, within 5.5 Å of the defect. On that structure, r²SCAN, the screened hybrid HSE06 and the GGA PBEsol give each one's binding energy as the difference of two total energies (ΔSCF), without and with a whole core hole. Its electron leaves the cell, the valence electrons relax, and the atoms and the other core electrons are held. The hole has no spin, and there is no spin–orbit coupling. Such an energy holds a constant of the PAW file, so only its shift is given, from a reference in the same supercell. Our own code aligns each cell with the perfect one by its far atoms' core levels, and takes out the potential of a charged defect's images, as Kumagai and Oba's point charges (Phys. Rev. B 89, 195205) in the crystal's calculated static permittivity. Bader charges are from critic2, with the smooth valence density summed in the whole density's basins, so they can differ from all-electron ones. The warm-ups start from neutral atoms' density, which in a charged cell draws a harmless warning from VASP's mixer (BRMIX).", "definitions": "A positive shift is to a higher binding energy. It's that between two peaks of one sample, with one Fermi level, in the limit of few defects. A defect that moves the Fermi level also moves all the peaks together, which isn't counted. A charged defect's own potential is counted, with no screening by free carriers or by a nearby defect of the other sign. The initial-state part is from the Kohn–Sham core level in the ground state, and the screening part is the rest, which is negative where the electrons screen the hole better than at the reference. The final state is the one that an SCF with a closed shell reached, and there are no satellites, widths or intensities. Few atoms lie beside a dilute defect, so a shift doesn't show that its peak could be seen. A small v is a vacancy.", "lab_check": "This method missed its lab check, whose mark was a mean miss of 25%. On 36 shifts of a host's atom with one or two known bonds changed, r²SCAN's mean miss was 0.63 eV, or 56% of the measured shifts' mean size (59% in HSE06 and 52% in PBEsol). Of the 34 that were measured at 0.3 eV or more, it gave 33 the right sign and 1 almost no shift, but it gave the smaller shift of Si–H in silicon the wrong sign. All are lines of O, C, Si, Ge or As, so no metal's line was checked, and none was measured at a lone defect in a bulk crystal. They are of the same bond at a surface, at an interface or in a film, where its strain, screening and charge differ. Our shift was too large in 13 of the 14 where our defect was charged (mostly O–H), and too small in 15 of the 22 where it was neutral. On 6 shifts between two forms of a guest, mostly in heavily doped or implanted samples, r²SCAN's mean miss was 2.55 eV (89%), with every sign right. Most of that miss is from two shifts in SiO₂ between forms of opposite charge, which it made about 2.5 times too large.", "known_error": "In our tests in r²SCAN, a cell about twice as large moved 35 shifts at 16 charged defects by a mean 0.02 eV (1.5% of their mean size) and at most 0.08, and 12 shifts at 6 neutral ones by a mean 0.04 eV (6%) and at most 0.15, at a deep defect in silicon. A cutoff of 600 eV with harder PAW files for the light elements moved 20 shifts by a mean 0.01 eV (0.7%). Like atoms' core levels in the perfect cells differ by up to 0.04 eV, and mostly by under 0.01, so a shift of under 0.1 eV means little. Searching 61 defects again, with three times the random moves, found a lower state at 7 of their 183 stable charges (4%).", "notes": ["H has no core level.", "In our test on one pair of gas molecules, the frozen core of this PAW file for B made the B 1s shift 7% larger than all-electron ΔSCF's in PySCF."], "lines": [{"line": "B 1s", "atom": "B1", "which": "the defect's own B", "neighbours_in_r²SCAN": "3 O at 1.39 to 1.41 Å", "Bader_charge_in_r²SCAN_e": 2.36, "against": "the line of B_Si(-1) in the same crystal", "shift_eV": {"r²SCAN": 0.47, "HSE06": 0.52, "PBEsol": 0.37}, "agreement_between_methods": "The three methods agree on the sign. They span 0.15 eV, or 33% of their mean size.", "parts_in_r²SCAN_eV": {"initial_state": 0.34, "screening": 0.13}, "alignment_and_images_included_in_r²SCAN_eV": 0.28, "reference_sites_in_r²SCAN": [{"neighbours": "4 O at 1.51 Å", "Bader_charge_e": 2.38}]}, {"line": "O 1s", "atom": "O3", "which": "an O that is bonded to H, and is on or near a site of its own, 1.0 Å from the nearest part of the defect", "neighbours_in_r²SCAN": "1 H at 0.97 Å, 2 Hf at 2.10 to 2.21 Å and 1 B at 2.26 Å", "Bader_charge_in_r²SCAN_e": -1.32, "against": "the line of O in the perfect crystal", "shift_eV": {"r²SCAN": 0.37, "HSE06": 0.38, "PBEsol": 0.31}, "agreement_between_methods": "The three methods agree on the sign. They span 0.07 eV, or 20% of their mean size.", "parts_in_r²SCAN_eV": {"initial_state": 0.17, "screening": 0.2}, "alignment_and_images_included_in_r²SCAN_eV": -0.05, "reference_sites_in_r²SCAN": [{"neighbours": "1 Si at 1.62 Å and 2 Hf at 2.12 to 2.26 Å", "Bader_charge_e": -1.48}]}], "structure_in_r²SCAN": {"shape": "One B lies 0.54 Å from a 4-fold site of Si, with 3 O at 1.39 to 1.41 Å. One H lies between the sites, with 1 O at 0.97 Å. Those two atoms are 2.18 Å apart.", "largest_force_eV_per_Å": 0.02, "triplet_above_the_closed_shell_at_this_structure_and_k_point_eV": 6.03, "nearest_and_most_shifted_atoms": {"columns": "atom, x, y and z (Å from the defect's middle), Bader charge (e), and initial-state shift (eV; B 1s, Hf 4f, O 1s and Si 2p) from its own site in the perfect crystal, or for one of the defect's own atoms from its reference", "rows": ["B1 -0.839 -0.525 0.459 +2.36 +0.34", "H2 0.839 0.525 -0.459 +0.66 –", "O3 0.930 -0.323 -0.926 -1.32 +0.17", "O4 -1.554 -0.512 -0.735 -1.49 -0.14", "O5 -0.544 -1.645 1.230 -1.47 -0.10", "O6 -0.533 0.628 1.212 -1.47 -0.05", "O7 0.830 2.698 -0.227 -1.49 +0.20", "O8 2.933 0.722 0.597 -1.48 -0.02", "O9 -0.418 1.589 -2.375 -1.48 +0.02", "Hf10 2.986 -0.512 -1.333 +2.72 -0.13", "O11 2.948 1.578 -1.720 -1.49 -0.03", "Si12 -0.396 2.800 -1.300 +3.19 +0.05", "Hf13 -0.394 -0.502 3.147 +2.73 -0.09", "Hf14 -0.351 -0.481 -2.726 +2.75 +0.06", "O15 -2.491 -0.489 2.793 -1.48 -0.05", "O16 1.713 -0.527 -3.226 -1.48 -0.07", "Hf17 -0.395 2.748 1.669 +2.74 +0.15", "O18 -2.430 -0.491 -3.148 -1.48 +0.10", "O19 -0.376 -1.710 -4.684 -1.48 -0.09"]}, "references": {"B_Si(-1)": "One B lies on a 4-fold site of Si, with 4 O at 1.51 Å."}, "primitive_cell_Å": ["3.2906 3.2906 2.9854", "-3.2906 -3.2906 2.9854", "3.2906 -3.2906 -2.9854"], "supercell_matrix": [[3, 1, 1], [-1, 0, 2], [-2, -3, -2]], "nearest_image_Å": 13.7}, "run_times": ["r²SCAN relaxation in VASP, with core levels and a triplet's single point, 2 runs (180 to 181 atoms): 1,153 to 1,197 s each on 16 vCPUs (AMD EPYC, Intel Xeon).", "r²SCAN relaxation of the perfect cell in VASP, with core levels (180 atoms): 632 s on 16 vCPUs (AMD EPYC).", "r²SCAN single point in VASP, and its Bader charges in critic2, 3 runs (180 to 181 atoms): 389 to 880 s each on 16 vCPUs (AMD EPYC, Intel Xeon).", "r²SCAN single points without a core hole and with each, in VASP, from a semilocal warm-up, 3 runs (180 to 181 atoms): 571 to 1,181 s each on 16 vCPUs (AMD EPYC, Intel Xeon).", "HSE06 single point without a core hole, in VASP, from a semilocal warm-up, 3 runs (180 to 181 atoms): 2,341 to 2,858 s each on 16 vCPUs (AMD EPYC, Intel Xeon).", "HSE06 single point with a core hole, in VASP, from a semilocal warm-up, 4 runs (180 to 181 atoms): 2,041 to 3,369 s each on 16 vCPUs (AMD EPYC).", "PBEsol single points without a core hole and with each, in VASP, from a semilocal warm-up, 3 runs (180 to 181 atoms): 551 to 869 s each on 16 vCPUs (AMD EPYC, Intel Xeon).", "PBEsol single point without a core hole, in VASP, from a semilocal warm-up (180 atoms): 259 s on 16 vCPUs (AMD EPYC)."]}